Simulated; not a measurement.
{"formula": "MoSeS", "space_group": "R3m", "property": "point defect", "of": {"defect": "interstitial Se"}, "method": {"name": "r²SCAN+rVV10 supercell at one k-point, searched from several starting structures in PBEsol, corrected for its size, and set against HSE06's band edges", "program": "VASP 6.6.1, with our DFT code for the band edges and the permittivity, and pydefect 0.10.1 for the correction", "known_error": "This sort of defect wasn't checked systematically, but donors' levels deeper than 0.1 eV were 0.4 eV from measured ones on average, and anion vacancies' 0.6 eV; formation energies were 0.5 eV off for Schottky and Frenkel pairs, nearly all in halides, and a like calculation of neutral oxygen vacancies was 0.8 eV off."}, "notes": ["Charges from +2 to −2 were calculated, in a supercell of 48 atoms whose images lie 9.8 Å apart. There, at one mean-value k-point, away from Γ, VASP relaxed 25 defect structures with PBEsol, and then, with r²SCAN+rVV10, the best at each charge that the defect held. A relaxation stops, often at its first step in the second functional, once it is predicted to gain under 4 meV more in the first or 8 meV in the second, and that gain is counted. One that runs out of steps may have up to 50 meV left. The size correction (after Kumagai and Oba) uses a static permittivity of 6.6 to 16.0 by axis."], "caution": "Some of these results are doubtful; see the notes after them.", "structure": {"cell": {"a": 3.241, "c": 19.07}, "sites": [["Mo", "3a", 0, 0, 0], ["Se", "3a", 0, 0, 0.2447], ["S", "3a", 0, 0, 0.4131]], "relaxed_in": "r²SCAN+rVV10", "starting_structure": "a calculated one from the Open Quantum Materials Database"}, "values": {"host_band_gap_eV": 1.38, "stable_charges": [0], "transition_levels": [], "formation_energy_with_fermi_level_at_valence_band_top_eV": {"+2": 4.28, "+1": 3.88, "0": 3.84, "-1": 5.28, "-2": 7.09}, "formation_energy_with_fermi_level_in_mid_gap_eV": 3.84, "growth_for_these_energies": {"favours_the_defect": "most", "chemical_potentials_from_elements_at_0_K_eV": {"Se": 0.0}, "in_equilibrium_with": ["the phases into which the crystal would decompose, in its place", "elemental Se"]}, "opposite_growth": {"chemical_potentials_from_elements_at_0_K_eV": {"Se": -1.13}, "in_equilibrium_with": ["the phases into which the crystal would decompose, in its place", "elemental Mo", "solid MoS₂ from the Materials Project"], "adds_to_formation_energy_eV": 1.13}}, "ground_state": {"method": "r²SCAN+rVV10", "program": "our DFT code", "energy_above_hull_meV_per_atom": 7, "magnetic_order": "none"}, "notes_on_the_results": {"notes": ["Aligned by the mean electrostatic potential, HSE06's valence-band top lies 0.24 eV below r²SCAN+rVV10's, and its conduction-band bottom 0.19 eV above r²SCAN+rVV10's, whose gap is 0.94 eV with the supercell's settings. Unless it is said below, a deep level stays put while those edges move, so its depth changes by that edge's shift.", "The defect is neutral at every Fermi level, with no level in the gap. No positive state was found to be stable in the gap (though the crossing (+1/0) lies only 0.04 eV inside the valence band). No negative state was found to be stable in the gap (though the crossing (0/−1) lies only 0.06 eV inside the conduction band).", "At a charge of 0, it has 1 S at 2.15 Å and 1 Se at 2.34 Å.", "At a charge of +2 it or the atoms near it can rearrange, but the best such structure that was found misses being stable by 0.44 eV where it comes nearest: it has 1 S at 2.15 Å and 2 Se at 2.44 Å.", "These energies put the crystal 7 meV per atom above its competing phases of other formulas, which is within the functional's error, so it is taken as level with them, which narrows the chemical potentials' range or fixes them.", "At a charge of −1, where it isn't stable, the last carriers may be the band's own, which only so small a cell holds near the defect. Only its likeliest places were calculated, so a lower one may have been missed. Only the nearest neighbours are listed, so longer bonds may be left out.", "The remaining notes are on the crystal's structure and ground state.", "At its size, the gap in r²SCAN+rVV10 is typically 20 to 40% too narrow, by our tests, and can be under half the real one."]}, "run_times": {"this_property": ["Our DFT code, r²SCAN single point, 2 runs (3 atoms): 3 s (196 k-points) and 4 s (722 k-points) on 4 vCPUs (AMD EPYC).", "Our DFT code, r²SCAN single point with band energies, 3 runs (3 atoms): from 4 s (196 k-points, bands at 37 k-points) to 6 s (432 k-points, bands at 4 k-points) on 4 vCPUs (AMD EPYC), summing to 16 s.", "Our DFT code, HSE06 single point with band energies (3 atoms, 432 k-points, bands at 3 k-points): 39 s on 16 vCPUs (AMD EPYC).", "Our DFT code, r²SCAN DFPT Γ-point phonons, permittivity and Born charges with their ground state (3 atoms, 338 k-points, further k-points of its own for the field's response): 28 s on 4 vCPUs (AMD EPYC).", "pydefect, finite-size charge corrections, 20 runs: 2 to 3 s each on 4 vCPUs (AMD EPYC), summing to 47 s.", "Its runs, timed or not, include those on the perfect crystal, and any on an element, but not those behind its hull of competing phases."]}}